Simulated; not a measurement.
{"formula": "K5LiBr6", "space_group": "C2/m", "property": "orbital make-up of the electronic states", "method": {"name": "r²SCAN+rVV10, with Löwdin's projections of the states", "program": "our DFT code", "known_error": "In our tests on 61 crystals, our DFT code and VASP agreed within 0.05 eV on a centre and 1 point on a share nine times in ten, but another choice of orbitals often changes a share by 10 to 60% of itself, and typically moves a centre by 0.1 eV, or by 0.3 for an early metal's d and 0.7 for a metal's p."}, "notes": ["Our DFT code projects the states on free atoms' orbitals, made orthogonal by Löwdin's method, and our own script averages over energy, so counts and shares are approximate.", "A shell's centre is the mean energy of the middle 80% of its filled states, over all its element's atoms, and its marks are the means around their 10% and 90% points. Its count includes its share of the bonds, so a formally empty shell has one too.", "Energies are from the valence-band top, and states are counted down to −17 eV. A shell may have gaps between its marks, so its centre is a mean and needn't be a level. Weight in a distant band can pull a mark far out, and the centre too.", "The shares of the highest filled and the lowest empty state are means over any states that are degenerate with them. Those within 0.3 eV can differ, since a flatter band nearby can outweigh that state.", "These states are calculated without spin–orbit coupling, which would split Br 4p.", "The remaining notes are on the crystal's structure and ground state.", "The gap of a halide in r²SCAN+rVV10 is typically 25 to 35% too narrow, by our tests."], "caution": "Some of these results are doubtful; see the notes after them.", "values": {"filled_shells": {"K 3p": {"electrons_per_atom": 6.0, "centre_eV": -11.49, "lower_mark_eV": -11.7, "upper_mark_eV": -11.3}, "Br 4p": {"electrons_per_atom": 5.8, "centre_eV": -0.61, "lower_mark_eV": -1.2, "upper_mark_eV": -0.2}}, "shares_within_0.3_eV_of_the_valence_band_top_percent": {"Br 4p": 99, "the rest": 1}, "shares_within_0.3_eV_of_the_conduction_band_bottom_percent": {"Br 4p": 2, "the rest": 98}, "shares_of_the_highest_filled_state_percent": {"Br 4p": 99, "the rest": 1}, "shares_of_the_lowest_empty_state_percent": {"the rest": 100}}, "structure": {"cell": {"a": 7.828, "b": 13.55, "c": 7.802, "beta": 109.62}, "sites": [["K", "2a", 0, 0, 0], ["K", "4g", 0, 0.3279, 0], ["K", "4h", 0, 0.1653, 0.5], ["Li", "2d", 0, 0.5, 0.5], ["Br", "4i", 0.2733, 0, 0.7342], ["Br", "8j", 0.2323, 0.3454, 0.7342]], "relaxed_in": "r²SCAN+rVV10", "starting_structure": "a calculated one from the Alexandria database"}, "ground_state": {"method": "r²SCAN+rVV10", "program": "our DFT code", "energy_above_hull_meV_per_atom": 34, "magnetic_order": "none"}, "notes_on_the_results": {"notes": ["The highest energy at which K 3p holds most of the states is −11.19 eV, and the next band begins 9.60 eV above that.", "The rest of the states lies in shells that aren't named, such as most elements' outer s, or in no orbital, as between the atoms. At the conduction-band bottom it is so large that the named shells are a poor description. Most metals' empty p shells aren't projected on, so their neighbours' counts and shares take in part of that weight."]}, "run_times": {"this_property": ["Our DFT code, r²SCAN+rVV10 single point with density of states (12 atoms, 4×4×4 k-mesh, 648-point k-mesh for the density of states): 42 s on 16 vCPUs (Intel Xeon)."]}}